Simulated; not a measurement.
{"formula": "CaZnO2", "space_group": "P3_121", "property": "Raman spectrum", "method": {"name": "harmonic modes at Γ, from force constants, Born charges and Raman tensors by perturbation theory in r²SCAN, with Placzek's formula for a powder's areas at 532 nm and 300 K, off resonance", "program": "The DFT code, with our own scripts for the modes, their symmetries and their areas", "known_error": "In our tests on 40 insulators, half of 110 measured Raman lines were met within 1.4%, and nine in ten within 7%; the line of largest area was the one that is measured strongest in 8 of 10 crystals (whose spectra we took from memory), and no efficiency was set against a measured one."}, "notes": ["Strongest means of largest area. Widths aren't calculated, and a narrow line may stand taller.", "Only a few kinds of bond are examined in naming a mode's motion, so it may also stretch others.", "Polar modes are given at their transverse frequencies, with only the Raman area that is scattered within about 15 cm⁻¹ of those. Their longitudinal and oblique waves scatter at other frequencies, and are left out of the lines, the total and the shares.", "Stability away from Γ wasn't calculated.", "The remaining notes are on the crystal's structure and ground state.", "The gap in r²SCAN is typically 20 to 30% too narrow, by our tests."], "caution": "Some of these results are doubtful; see the notes after them.", "structure": {"cell": {"a": 5.466, "c": 6.373}, "sites": [["Ca", "3a", 0.355, 0, "1/3"], ["Zn", "3b", 0.395, 0, "5/6"], ["O", "6c", 0.0662, 0.6669, 0.9332]], "relaxed_in": "r²SCAN", "starting_structure": "a calculated one from the Alexandria database"}, "values": {"lines_allowed_by_symmetry": 16, "strongest_line_cm-1": 139, "strongest_line_percent_of_area": 35, "strongest_line_efficiency_1e-9_per_cm_per_sr": 39, "total_efficiency_1e-9_per_cm_per_sr": 110, "lines": [{"frequency_cm-1": 24, "symmetry": "E", "area_percent_of_strongest": null, "kinetic_energy_and_motion": "Ca 46%, O 29%, Zn 25%"}, {"frequency_cm-1": 139, "symmetry": "A1", "area_percent_of_strongest": 100, "kinetic_energy_and_motion": "Zn 93%"}, {"frequency_cm-1": 144, "symmetry": "E", "area_percent_of_strongest": 16, "kinetic_energy_and_motion": "Zn 68%, Ca 19%"}, {"frequency_cm-1": 186, "symmetry": "E", "area_percent_of_strongest": 3, "kinetic_energy_and_motion": "Ca 46%, Zn 42%"}, {"frequency_cm-1": 208, "symmetry": "A1", "area_percent_of_strongest": 15, "kinetic_energy_and_motion": "Ca 88%"}, {"frequency_cm-1": 249, "symmetry": "E", "area_percent_of_strongest": 3, "kinetic_energy_and_motion": "Zn 55%, Ca 31%"}, {"frequency_cm-1": 273, "symmetry": "E", "area_percent_of_strongest": 2, "kinetic_energy_and_motion": "Ca 72%, Zn 22%"}, {"frequency_cm-1": 313, "symmetry": "E", "area_percent_of_strongest": 10, "kinetic_energy_and_motion": "O 65%, Ca 30%"}, {"frequency_cm-1": 338, "symmetry": "A1", "area_percent_of_strongest": 16, "kinetic_energy_and_motion": "O 93%"}, {"frequency_cm-1": 340, "symmetry": "E", "area_percent_of_strongest": 49, "kinetic_energy_and_motion": "O 76%"}, {"frequency_cm-1": 361, "symmetry": "A1", "area_percent_of_strongest": 16, "kinetic_energy_and_motion": "O 95%"}, {"frequency_cm-1": 365, "symmetry": "E", "area_percent_of_strongest": 4, "kinetic_energy_and_motion": "O 89%"}, {"frequency_cm-1": 405, "symmetry": "E", "area_percent_of_strongest": 9, "kinetic_energy_and_motion": "O 85%"}, {"frequency_cm-1": 519, "symmetry": "E", "area_percent_of_strongest": 9, "kinetic_energy_and_motion": "O 92%; stretches Zn–O"}, {"frequency_cm-1": 524, "symmetry": "A1", "area_percent_of_strongest": 27, "kinetic_energy_and_motion": "O 94%; stretches Zn–O"}, {"frequency_cm-1": 627, "symmetry": "E", "area_percent_of_strongest": 8, "kinetic_energy_and_motion": "O 96%; stretches Zn–O"}], "optical_modes_by_where_symmetry_allows_them": {"Raman": "5A1", "infrared": "6A2", "Raman and infrared": "11E"}, "mean_electronic_permittivity": 3.63}, "ground_state": {"method": "r²SCAN", "program": "dft", "energy_above_hull_meV_per_atom": 92, "magnetic_order": "none"}, "notes_on_the_results": {"notes": ["Its lines under 50 cm⁻¹ aren't counted among the strongest, in the shares or in the efficiencies. They lie close to the laser's own line, and their areas go nearly as the inverse square of an unsure frequency. As calculated, and in percent of the strongest line above 50 cm⁻¹, the area is 3 at 24 cm⁻¹.", "In the vibration at 139 cm⁻¹, with the largest move of an atom taken as 0.1 Å, the first-order changes of length include −0.01 to +0.03 Å for Zn–O (1.92 to 2.00 Å long, and changing most at 2.00).", "With a least direct gap of only 2.93 eV in r²SCAN, the Raman strengths are rough, and in our test a gap of 1.2 eV gave ZnO the wrong strongest line. They grow fast as a gap narrows, so any error in the gap shows in them, and a laser of 2.33 eV that is near the real gap, or above it, gives other strengths, by resonance.", "The polar mode at 24 cm⁻¹ is so soft that a small error in the forces would move it far.", "The remaining notes are on the crystal's structure and ground state.", "Another structure of this formula, one built by analogy with a form of SrZnO₂, in space group Pnma, lies 58 meV per atom below the crystal."]}, "run_times": {"this_property": ["r²SCAN DFPT Γ-point phonons, permittivity and Born charges with their ground state (12 atoms, 5×5×5 k-mesh, further k-points of its own for the field's response): 44 s on 16 vCPUs (Intel Xeon).", "r²SCAN DFPT Raman tensors and χ⁽²⁾ with their ground state (12 atoms, 100 k-points, further k-points of its own for the field's response): 55 s on 16 vCPUs (Intel Xeon).", "Together these used 26 vCPU-minutes."]}}